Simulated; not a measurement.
{"formula": "Y2ZrCo2", "space_group": "P4/mbm", "property": "relaxed structure and formation energy", "method": {"name": "r²SCAN", "program": "dft", "known_error": "On magnetic metals in our tests, it missed measured formation enthalpies by 0.08 eV per atom and volumes by 2% on average. Its competing phases and elements may have used any of our builds. Put on one zero, their energies agreed within 0.13 meV per atom in nine of ten, but about one magnetic run in fifty ended in another state."}, "notes": ["A learned potential took the relaxation's first steps, and DFT finished it. No distortion of lower symmetry was looked for, except any that an order of spins or orbitals brings, so the crystal may be unstable against one.", "The hull is built from a list of measured and predicted phases of these elements, in the same method. Most of those were relaxed by a learned potential and then loosely by DFT, which in a few left the potential's cell as it was.", "In our tests the cohesive energies of 22 transition metals missed by 0.4 eV per atom on average, and a compound carries its elements' errors in proportion.", "The states at the Fermi level are averaged over about 0.1 eV.", "The formation energy is relative to hcp Y (ferromagnetic in r²SCAN, unlike the real metal; the moments lower that metal by about 40 meV per Y atom), ω-Zr (lower in r²SCAN than its usual form) and ferromagnetic fcc Co (lower in r²SCAN than its usual form).", "r²SCAN puts the magnetic metals Cr, Fe and Co too low in energy beside many of their compounds, so one that has been made can seem unstable, most of all where that element is among its competing phases. In our tests, the formation energies of CoSb, Co₂P, Zr₂Co, HfCo₂, FeGe, FeSi and Cr₃Si lay about 0.1 to 0.2 eV per atom above measured ones, but those of Pt's alloys with Cr or Fe (CrPt₃, FePt, FePt₃ and Fe₃Pt) lay about as far below.", "r²SCAN can give a metal moments that are too large, or that the real one lacks, and can choose the wrong order."], "structure": {"cell": {"a": 6.711, "c": 4.575}, "sites": [["Y", "4g", 0.1776, 0.6776, 0], ["Zr", "2b", 0, 0, 0.5], ["Co", "4h", 0.3845, 0.8845, 0.5]], "relaxed_in": "r²SCAN", "before_relaxation": {"source": "a calculated one from the Alexandria database", "space_group": "P4/mbm", "cell": {"a": 6.71, "c": 4.547}, "sites": [["Y", "4g", 0.1781, 0.6781, 0], ["Zr", "2b", 0, 0, 0.5], ["Co", "4h", 0.3825, 0.8825, 0.5]]}}, "values": {"formation_energy_eV_per_atom": -0.018, "energy_above_hull_meV_per_atom": 155, "cohesive_energy_eV_per_atom": 4.7, "band_gap_eV": 0.0, "states_at_fermi_level_per_eV_per_atom": 0.94, "unenhanced_sommerfeld_coefficient_mJ_per_K2_per_mol_of_atoms": 2.22, "density_g_per_cm3": 6.24, "volume_Å3_per_atom": 20.6, "magnetic_order": "antiferromagnetic", "kind_of_order_is_decided_in_this_method": true, "net_moment_μB_per_formula_unit": 0.0, "dimensions_of_bonding": 3, "is_polar": false, "nearest_neighbours_Å": {"Co–Co": 2.19, "Zr–Co": 2.69, "Y–Co": 3.01}, "neighbours": {"Y": "6 Co (2 at 3.01 and 4 at 3.05 Å), 4 Zr at 3.37 Å and 5 Y (1 at 3.37 and 4 at 3.49 Å)", "Zr": "4 Co at 2.69 Å and 8 Y at 3.37 Å [cuboctahedron]", "Co": "1 Co at 2.19 Å, 2 Zr at 2.69 Å and 6 Y (2 at 3.01 and 4 at 3.05 Å)"}, "lowest_mixture_of_other_formulas": [{"formula": "YCo", "space_group": "R-3m", "share_of_atoms": 0.4, "formation_energy_eV_per_atom": -0.116, "structure_is_from": "the Materials Project"}, {"formula": "ZrCo", "space_group": "Pm-3m", "share_of_atoms": 0.4, "formation_energy_eV_per_atom": -0.318, "structure_is_from": "the Materials Project"}, {"formula": "Y", "share_of_atoms": 0.2}], "energy_above_that_mixture_meV_per_atom": 155}, "notes_on_the_results": {"notes": ["Another structure of this formula, one from Alexandria in space group Immm, lies 54 meV per atom below the crystal. That structure has a formation energy of −0.072 eV per atom and 20.7 Å³ per atom, and is listed with 5 atoms in its primitive cell. On its own mesh of k-points, that structure's gap is zero in r²SCAN."]}, "run_times": {"relaxation_and_ground_state": ["The learned potential PET-OMat, first guess at the structure, which DFT may not use (10 atoms): 9 s on 4 vCPUs (Intel Xeon).", "r²SCAN single point (10 atoms, 48 k-points, spin-polarised): 43 s on 4 vCPUs (Intel Xeon).", "r²SCAN single point (20 atoms, 5×5×5 k-mesh, spin-polarised, light settings): 52 s on 16 vCPUs (AMD EPYC).", "r²SCAN relaxation (10 atoms, 180 k-points, spin-polarised, 5 steps): 22 s on 16 vCPUs (Intel Xeon).", "r²SCAN single point, 9 runs (10 atoms, light settings): from 12 s (216 k-points) to 2.4 min (216 k-points, spin-polarised) on 4 vCPUs (Intel Xeon), summing to 8.6 min.", "r²SCAN single point, 11 runs (spin-polarised): from 7 s (10 atoms, 432 k-points) to 85 s (20 atoms, 5×5×5 k-mesh, light settings) on 16 vCPUs, summing to 5.8 min.", "r²SCAN single point with band energies (20 atoms, 216 k-points, bands at 78 k-points, spin-polarised): 2.1 min on 16 vCPUs (Intel Xeon).", "Together these used 3.1 vCPU-hours."]}}